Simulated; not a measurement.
{"formula": "Nb2RuTe4", "space_group": "C2/m", "property": "Bader charges", "method": {"name": "r²SCAN, with Bader's analysis of the density", "program": "our DFT code", "known_error": "In our tests on over 100 crystals, our DFT code's and VASP's mean charges of an element differed by 0.01 e in the median, and by about 0.3 e at most, in perchlorates, where our DFT code's match a calculation with all the electrons."}, "notes": ["A Bader charge is not an oxidation state: in a salt it's usually smaller, and in an alloy it also counts how the atoms share the space.", "Our own script averages the atoms' charges, and gives any maximum of the density on a bond between two like atoms of a non-metal or metalloid to those atoms.", "Electrons between the atoms, as in an electride, count as an atom's unless the density has a maximum there.", "The values leave out spin–orbit coupling."], "structure": {"cell": {"a": 14.182, "b": 3.781, "c": 6.734, "beta": 116.23}, "sites": [["Ru", "2a", 0, 0, 0], ["Nb", "4i", 0.2575, 0, 0.3257], ["Te", "4i", 0.0951, 0, 0.439], ["Te", "4i", 0.3665, 0, 0.0249]], "relaxed_in": "r²SCAN", "starting_structure": "a calculated one from the Alexandria database"}, "values": {"mean_charges_e": {"Ru": 0.0, "Nb": 1.05, "Te": -0.52}, "mean_basin_volumes_Å3": {"Ru": 17.5, "Nb": 16.0, "Te": 28.1}}, "ground_state": {"method": "r²SCAN", "program": "our DFT code", "energy_above_hull_meV_per_atom": 95, "magnetic_order": "none"}, "run_times": {"this_property": ["Our DFT code, r²SCAN single point with Bader charges (7 atoms, 648 k-points): 12 s on 16 vCPUs (AMD EPYC)."]}}